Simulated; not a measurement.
{"formula": "Pb2V3O9", "space_group": "P1", "property": "magnetic ground state among collinear orders", "method": {"name": "r²SCAN+U (U = 1 eV on V)", "program": "dft", "known_error": "On oxides and halides with a U in our tests, it told rightly whether a magnet has a net moment or is an antiferromagnet in 158 of 184, missed measured ordered moments by 0.3 μB on average, and gave an order to 10 of 11 that really have none. Its competing phases and elements may have used one too. Put on one zero, their energies agreed within 0.13 meV per atom in nine of ten, but about one magnetic run in fifty ended in another state."}, "notes": ["The moments are spins alone, and a site's is that within a sphere whose radius is about 0.4 of its atom's shortest bond.", "A label such as V2 counts that element's sites, in the structure's order.", "The values with spin–orbit coupling rest on a further run, with no atom moved and the spins started along c. All the others leave it out.", "A U can give moments to a compound with one d electron that really has none, as it does the metal SrVO₃, and VO₂, whose ions really pair."], "caution": "Some of these results are doubtful; see the notes after them.", "structure": {"cell": {"a": 6.998, "b": 7.432, "c": 8.976, "alpha": 101.89, "beta": 103.27, "gamma": 116.12}, "sites": [["Pb", "1a", 0, 0, 0], ["Pb", "1a", 0.2332, 0.7165, 0.3355], ["Pb", "1a", 0.5862, 0.56, 0.1478], ["Pb", "1a", 0.817, 0.2656, 0.4792], ["V", "1a", 0.2634, 0.2267, 0.4022], ["V", "1a", 0.4053, 0.6627, 0.7296], ["V", "1a", 0.4149, 0.1733, 0.7514], ["V", "1a", 0.5569, 0.043, 0.0783], ["V", "1a", 0.8208, 0.7858, 0.5618], ["V", "1a", 1.0028, 0.4829, 0.9197], ["O", "1a", 0.0766, 0.023, 0.6564], ["O", "1a", 0.1165, 0.541, 0.7713], ["O", "1a", 0.195, 0.4681, 0.068], ["O", "1a", 0.23, 0.4302, 0.5124], ["O", "1a", 0.3892, 0.3135, 0.2745], ["O", "1a", 0.3812, 0.8487, 0.6691], ["O", "1a", 0.3873, 0.1078, 0.9503], ["O", "1a", 0.4276, 0.1573, 0.5309], ["O", "1a", 0.4512, 0.4145, 0.8135], ["O", "1a", 0.4373, 0.9556, 0.209], ["O", "1a", 0.5871, 0.8381, 0.9655], ["O", "1a", 0.6266, 0.7984, 0.4132], ["O", "1a", 0.7035, 0.7221, 0.707], ["O", "1a", 0.7428, 0.2498, 0.8276], ["O", "1a", 0.812, 0.2618, 0.1935], ["O", "1a", 0.867, 0.5977, 0.4632], ["O", "1a", 0.9625, 0.6748, 0.0192], ["O", "1a", 1.0086, 1.0069, 0.2853]], "relaxed_in": "r²SCAN+U (U = 1 eV on V)", "starting_structure": "a measured one from the Crystallography Open Database"}, "values": {"magnetic_order": "antiferromagnetic", "kind_of_order_is_decided_in_this_method": true, "net_moment_μB_per_formula_unit": 0.0, "site_moments_μB": {"V2": [0.72, -0.72], "V3": [0.71, -0.71], "O6": [0.1, -0.1], "O9": [0.1, -0.1]}, "with_spin_orbit": {"sizes_of_spin_moments_μB": {"V": {"from": 0.0, "to": 0.72}}}, "without_it_on_the_same_k_points": {"sizes_of_spin_moments_μB": {"V": {"from": 0.0, "to": 0.72}}}, "list_of_orders": [{"order": "the ground state's order (spins opposed in none of the V2–V3 pairs at 3.71 Å, none at 3.73 Å, all at 6.31 Å and none at 8.66 Å)", "energy_meV_per_magnetic_atom": -0.9}, {"order": "spins opposed in none of the V2–V3 pairs at 3.71 Å, none at 3.73 Å, all at 6.31 Å and all at 8.66 Å", "energy_meV_per_magnetic_atom": -0.9}, {"order": "spins opposed in all of the V2–V3 pairs at 3.71 Å, all at 3.73 Å, all at 6.31 Å and none at 8.66 Å", "energy_meV_per_magnetic_atom": -0.1}, {"order": "spins opposed in all of the V2–V3 pairs at 3.71 Å, all at 3.73 Å, all at 6.31 Å and all at 8.66 Å", "energy_meV_per_magnetic_atom": -0.1}, {"order": "parallel spins", "energy_meV_per_magnetic_atom": 0}]}, "ground_state": {"method": "r²SCAN+U", "program": "dft", "energy_above_hull_meV_per_atom": 2}, "notes_on_the_results": {"notes": ["By their coarse meshes of k-points, the list's energies can be several meV off.", "The lowest orders that were compared lie within 1 meV per magnetic atom of each other, so in this method the crystal would order only below about 10 K, if at all, unless other pairs of spins couple more strongly.", "Spins are parallel out to 3.73 Å, and opposed in all of the V2–V3 pairs at 6.31 Å and in all at 6.33 Å. The spins form alternating (1 0 −1) layers, 5.9 Å apart.", "This is the lowest state found from 17 collinear starts. The list's distances and energies, per magnetic atom, are from rougher runs with fewer k-points, on the structure relaxed from parallel spins. With the full k-points, and relaxed only where that promised a gain, this state lies 0.9 meV per magnetic atom below parallel spins. Relaxing this order promised next to no gain, so its structure is the one to which the parallel start relaxed. The list leaves out further states, from −0.1 up. The atoms that count as magnetic here are 1/3 of the V.", "The electrons with a U may settle in several states, and this is the lowest that a search found in this cell."]}}